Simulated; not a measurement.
{"formula": "Ag5PTe6", "space_group": "C2/m", "property": "plasma frequency and Fermi velocity", "method": {"name": "r²SCAN+rVV10", "program": "The DFT code and BoltzTraP2 26.3.1", "known_error": "In our tests on 28 metals, its plasma frequencies missed the measured ones by 13% in the median and were mostly too high, most of all in the magnets Fe and FeSn, at 1.7 and 2.6 times the measured."}, "notes": ["BoltzTraP2 interpolated the bands from 4578 irreducible k-points. The sums over the Fermi surface are at 300 K, without spin–orbit coupling. The plasma frequency is Drude's, unscreened. All electrons are taken to have one mean free path λ, which isn't calculated. Correlations that make electrons heavier are left out."], "values": {"plasma_frequency_eV": 4.04, "rms_fermi_velocity_1e5_m_per_s": 5.7, "resistivity_times_mean_free_path_1e-16_ohm_m2": 18.2, "lowest_plasma_frequency_eV": 3.85, "highest_plasma_frequency_eV": 4.25, "resistivity_times_mean_free_path_along_best_axis_1e-16_ohm_m2": 17.0, "resistivity_times_mean_free_path_along_worst_axis_1e-16_ohm_m2": 19.2}, "structure": {"cell": {"a": 7.126, "b": 12.232, "c": 7.085, "beta": 110.23}, "sites": [["Ag", "2a", 0, 0, 0], ["Ag", "4g", 0, 0.3392, 0], ["Ag", "4h", 0, 0.1707, 0.5], ["P", "2d", 0, 0.5, 0.5], ["Te", "4i", 0.2457, 0, 0.725], ["Te", "8j", 0.2331, 0.3384, 0.7546]], "relaxed_in": "r²SCAN+rVV10", "starting_structure": "a calculated one from the Alexandria database"}, "ground_state": {"method": "r²SCAN+rVV10", "program": "dft", "energy_above_hull_meV_per_atom": 61, "magnetic_order": "none"}, "notes_on_the_results": {"notes": ["The plasma frequency is 4.25 eV along [101], 4.00 along b and 3.85 along [10−1], with a root mean square of 4.04. On their own k-mesh, these sums have 0.46 states per eV and atom at the Fermi level.", "The resistivity times λ is 17.0 × 10⁻¹⁶ Ω m² along [101], 18.5 along b and 19.2 along [10−1], with a harmonic mean of 18.2."]}, "run_times": {"this_property": ["r²SCAN+rVV10 single point with band energies, 14 runs (12 atoms, 180 k-points): from 18 s (bands at 84 k-points) to 83 s (bands at 916 k-points) on 16 vCPUs (Intel Xeon), summing to 12 min.", "BoltzTraP2, band interpolation and Boltzmann transport, 4 runs (12 atoms, 5 bands): from 3 s (84 irreducible k-points) to 10 s (1,528 irreducible k-points) on 4 vCPUs (AMD EPYC), summing to 20 s.", "BoltzTraP2, band interpolation and Boltzmann transport (12 atoms, 5 bands, 4,578 irreducible k-points): 50 s on 32 vCPUs (AMD EPYC).", "Together these used 3.7 vCPU-hours."]}}